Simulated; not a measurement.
{"formula": "ZnIn2SnO6", "space_group": "R3", "property": "lattice thermal conductivity", "of": {"temperature_K": 600}, "method": {"name": "the phonons' Boltzmann equation with three-phonon, four-phonon and isotope scattering, and wave-like tunnelling between branches, on forces from r²SCAN", "program": "The DFT code, phono3py 4.13 and FourPhonon 1.3, with our own scripts for the force constants", "known_error": "In our test of r²SCAN near 300 K on 7 crystals with such strongly damped phonons, it was typically a factor of 1.4 from the measured value, and mostly too low."}, "notes": ["The crystal is taken as perfectly ordered, and any mixing of its elements on one kind of site, as in a solid solution, would usually lower the conductivity, and greatly if their masses differ widely.", "The conductivity is a mean over directions, for the perfect lattice as it is at 0 K, whether or not that survives to this temperature.", "The force constants were fitted to the forces in 142 randomly displaced supercells, with Born charges found by perturbation theory with r²SCAN.", "The strongest bonds set the cubic forces' share, which says little of a loosely held atom.", "The carriers' medians are weighted by the heat that each mode carries, and that of the free path needn't be the product of the other two. These medians follow whichever modes still carry the heat, so more scattering can raise them.", "Branches are counted from the lowest at each wavevector.", "The phonons' mesh has 1,089 wavevectors, and a listed mode's share of the heat is that of all its equivalent wavevectors together. The modes nearest Γ also stand for the longer waves that the mesh misses, so their shares, and those of the lowest frequencies, depend on the mesh.", "Tunnelling between branches is in the conductivity, and is left out of the shares of the heat and of the medians.", "The grains' walls are taken to scatter every phonon. The values by axis within one grain have the bulk crystal's tunnelling.", "An element's sites are numbered in the order in which the structure lists them.", "Wavevectors q are in the reciprocal axes of the conventional cell.", "The values leave out spin–orbit coupling.", "The remaining notes are on the crystal's structure and ground state.", "The gap of an oxide of Zn, Cd, In or tetravalent Sn in r²SCAN is often half the real one."], "caution": "Some of these results are doubtful; see the notes after them.", "values": {"conductivity_W_per_m_K": 3.4, "conductivity_by_axis_W_per_m_K": {"a": 3.5, "b": 3.5, "c": 3.3}, "isotopically_pure_conductivity_W_per_m_K": 3.4, "conductivity_in_100_nm_grains_W_per_m_K": 2.6, "conductivity_by_axis_within_one_100_nm_grain_W_per_m_K": {"a": 2.7, "b": 2.7, "c": 2.5}, "frequency_below_which_heat_is_carried_in_100_nm_grains_cm-1": {"50%": 70, "90%": 188}, "percent_of_heat_by_the_lowest_three_branches_in_100_nm_grains": 75, "lattice_thermal_diffusivity_mm2_per_s": 1.1, "isochoric_heat_capacity_MJ_per_m3_K": 3.22, "heat_carriers": {"median_free_path_nm": 25, "median_speed_km_per_s": 2.9, "median_lifetime_ps": 6.7, "percent_of_heat_capacity_that_carries_half_the_heat": 0.52}, "frequency_below_which_heat_is_carried_cm-1": {"50%": 58, "90%": 158}, "percent_of_heat_by_frequency_cm-1": {"0 to 25": 11, "25 to 50": 32, "50 to 75": 23, "75 to 100": 15, "100 to 125": 3, "125 to 150": 5, "150 to 175": 3, "175 to 200": 1, "200 to 225": 1, "225 to 250": 1, "over 250": 5}, "percent_of_heat_by_branch": {"1": 20, "2": 41, "3": 21, "4": 2, "5": 2, "6": 2, "7 to 30": 12}, "modes_that_carry_the_most_heat": [{"branch": 2, "at": "q = (1/11, 0, 0)", "equivalent_wavevectors": 6, "frequency_cm-1": 21, "speed_km_per_s": 3.2, "lifetime_ps": 62, "percent_of_heat": 6.9}, {"branch": 3, "at": "q = (1/11, 0, 0)", "equivalent_wavevectors": 6, "frequency_cm-1": 42, "speed_km_per_s": 6.3, "lifetime_ps": 15, "percent_of_heat": 6.2}, {"branch": 2, "at": "q = (1/11, 0, 1/3)", "equivalent_wavevectors": 6, "frequency_cm-1": 33, "speed_km_per_s": 3.2, "lifetime_ps": 41, "percent_of_heat": 4.6}, {"branch": 3, "at": "q = (0, 0, 1/3)", "equivalent_wavevectors": 2, "frequency_cm-1": 44, "speed_km_per_s": 5.5, "lifetime_ps": 20, "percent_of_heat": 3.0}, {"branch": 2, "at": "q = (0, 1/11, 1/3)", "equivalent_wavevectors": 6, "frequency_cm-1": 34, "speed_km_per_s": 3.2, "lifetime_ps": 26, "percent_of_heat": 2.9}, {"branch": 1, "at": "q = (0, 1/11, 1/3)", "equivalent_wavevectors": 6, "frequency_cm-1": 32, "speed_km_per_s": 3.2, "lifetime_ps": 23, "percent_of_heat": 2.6}, {"branch": 3, "at": "q = (1/11, 0, 1/3)", "equivalent_wavevectors": 6, "frequency_cm-1": 59, "speed_km_per_s": 5.7, "lifetime_ps": 6.7, "percent_of_heat": 2.3}, {"branch": 1, "at": "q = (1/11, 0, 0)", "equivalent_wavevectors": 6, "frequency_cm-1": 17, "speed_km_per_s": 2.8, "lifetime_ps": 25, "percent_of_heat": 2.1}], "heat_capacity_weighted_anharmonic_linewidth_percent_of_frequency": 4.7, "cubic_forces_at_classical_thermal_displacements_percent_of_harmonic": 22, "four_phonon_percent_of_heat_carrying_phonons_scattering": 15, "tunnelling_percent_of_conductivity": 15}, "structure": {"cell": {"a": 5.398, "c": 14.326}, "sites": [["Zn", "3a", 0, 0, 0], ["In", "3a", 0, 0, 0.2199], ["In", "3a", 0, 0, 0.7235], ["Sn", "3a", 0, 0, 0.5121], ["O", "9b", 0.012, 0.7118, 0.6112], ["O", "9b", 0.0198, 0.3137, 0.1135]], "relaxed_in": "r²SCAN", "starting_structure": "a calculated one from the Alexandria database"}, "ground_state": {"method": "r²SCAN", "program": "dft", "energy_above_hull_meV_per_atom": 40, "magnetic_order": "none"}, "notes_on_the_results": {"notes": ["The conductivity would be 15% higher without four-phonon scattering, and unchanged in the relaxation-time approximation.", "Our own correction for the longest sound waves, which phono3py's mesh samples poorly, gives 12% of the conductivity.", "Tunnelling isn't calculated again for the mean values without four-phonon scattering, with one isotope of each element and in grains, but is held at 0.52 W/(m K).", "By the fitted force constants, the lowest optical mode at Γ is 113 cm⁻¹, moving the atoms mostly along c, with 50% of its kinetic energy on Zn, 33% on In (17% on In2 and 16% on In1) and 12% on Sn; and the lowest mode of the waves that double the cell, at q = (0, 0, 3/2), is 83 cm⁻¹, moving the atoms mostly perpendicular to c, with 39% of its kinetic energy on In (33% on In1), 36% on Sn and 17% on O.", "At 600 K its phonons are strongly damped. Heat then also shifts their frequencies, which is left out, and can change the value by a third or more.", "A separate calculation of its harmonic spectrum, by frozen waves, found no imaginary mode at its own wavevectors."]}, "run_times": {"this_property": ["Drawing of randomly displaced supercells: 2 s on 4 vCPUs (AMD EPYC).", "r²SCAN single point, 46 runs: from 7 s (50 atoms, 12 k-points) to 31 s (50 atoms, 3×3×3 k-mesh) on 16 vCPUs, summing to 8.6 min.", "r²SCAN single point, 100 runs: from 12 s (40 atoms, 9 k-points) to 30 s (50 atoms, 9 k-points) on 4 vCPUs (AMD EPYC), summing to 33 min.", "r²SCAN DFPT permittivity and Born charges with their ground state (10 atoms, 5×5×5 k-mesh, further k-points of its own for the field's response): 22 s on 16 vCPUs (AMD EPYC).", "phono3py and FourPhonon, phonon Boltzmann transport with three-phonon scattering and randomly sampled four-phonon processes, after a fit of force constants to given forces (10 atoms, 1,089 three-phonon q-points): 4.9 min on 16 vCPUs (Intel Xeon).", "Together these used 5.9 vCPU-hours."]}}